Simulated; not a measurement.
{"material": "amorphous Sn₄₅Zn₄₀W₁₅ oxide", "nominal_atomic_percent": {"O": 63.64, "Sn": 16.36, "W": 5.45, "Zn": 14.55}, "how_its_cells_were_made": "The learned potential PET-MAD-S 1.6 cooled 6 melts of about 100 atoms (starting temperature 3200 to 3600 K) at 70 to 78 K/ps, with its pressure corrected to DFT's, to 45% of their starting temperature, and then to 300 K in a few ps. VASP, in r²SCAN+rVV10 without spin, then relaxed each glass's atoms and volume at 0 K. Springs kept the hot anions from pairing. So fast a quench leaves more disorder than a real glass has, and the composition may really crystallise or unmix.", "cell": "Number 4 of 6. One cell's values scatter about the glass's.", "atoms_in_the_cell": {"O": 65, "Sn": 16, "W": 6, "Zn": 15}, "structure": {"method": "A learned potential's quench, last relaxed in r²SCAN+rVV10 by our DFT code.", "cubic_cell_side_angstrom": 10.983, "positions_angstrom": {"O": [[3.4, 1.42, 4.53], [0.81, 2.6, 1.81], [9.12, 1.3, 10.42], [3.36, 3.4, 0.12], [6.94, 6.98, 2.88], [4.33, 9.48, 4.97], [0.39, 0.41, 6.67], [10.77, 0.1, 1.19], [1.27, 5.84, 0.7], [10.42, 3.25, 7.65], [5.4, 5.04, 4.47], [10.23, 9.08, 3.93], [9.23, 0.33, 4.9], [6.17, 7.38, 6.53], [8.2, 9.85, 2.04], [4.3, 7.04, 3.32], [3.76, 7.67, 0.77], [10.73, 4.97, 3.03], [6.86, 3.56, 0.37], [0.57, 2.91, 4.67], [5.41, 8.81, 8.76], [9.98, 3.74, 0.26], [3.42, 1.26, 9.54], [6.4, 8.2, 0.63], [3.5, 6.47, 8.94], [10.12, 7.57, 1.89], [5.31, 2.92, 2.91], [8.62, 6.76, 4.95], [9.88, 9.13, 6.54], [6.58, 6.31, 9.51], [8.05, 3.74, 4.0], [5.96, 1.51, 8.82], [7.56, 9.22, 4.64], [6.92, 10.4, 10.14], [4.08, 10.68, 7.41], [9.68, 5.58, 9.09], [3.05, 4.38, 5.38], [8.48, 6.04, 0.58], [9.19, 1.95, 2.29], [5.1, 2.64, 5.87], [4.42, 10.33, 0.09], [8.34, 7.75, 8.14], [1.56, 9.1, 5.72], [2.83, 3.55, 3.07], [0.91, 7.19, 8.91], [6.51, 1.21, 1.11], [1.52, 4.4, 9.27], [9.21, 8.68, 10.32], [6.83, 4.93, 6.86], [3.63, 7.4, 6.47], [6.88, 10.09, 6.8], [5.23, 5.51, 1.23], [1.57, 6.67, 4.36], [0.61, 0.19, 3.97], [7.85, 3.32, 8.94], [2.42, 2.55, 7.32], [4.82, 4.11, 8.38], [7.54, 1.71, 6.43], [1.54, 8.92, 0.14], [0.86, 1.79, 10.33], [2.76, 0.56, 1.95], [2.16, 8.9, 2.99], [4.97, 9.58, 2.44], [6.46, 0.7, 4.07], [0.64, 5.58, 6.78]], "Sn": [[8.07, 8.22, 6.29], [7.27, 8.36, 9.75], [2.27, 7.12, 10.44], [5.34, 6.0, 7.94], [4.98, 9.01, 6.76], [7.25, 1.85, 10.27], [4.91, 10.85, 9.24], [1.76, 1.74, 3.38], [7.9, 4.86, 10.14], [3.18, 3.18, 9.03], [3.06, 9.58, 1.38], [8.53, 8.2, 3.16], [7.3, 5.25, 4.95], [3.02, 8.0, 4.58], [6.39, 10.22, 1.16], [10.26, 5.57, 1.24]], "W": [[7.52, 0.28, 5.44], [5.34, 7.1, 1.88], [4.35, 3.54, 4.48], [0.11, 10.1, 5.48], [10.5, 1.86, 0.49], [0.07, 4.75, 8.25]], "Zn": [[10.53, 9.27, 0.56], [1.33, 4.79, 4.44], [6.45, 3.04, 7.47], [10.14, 7.87, 8.86], [9.66, 0.09, 2.87], [2.67, 1.43, 0.28], [3.59, 1.3, 6.5], [0.7, 2.28, 6.5], [2.04, 4.18, 1.39], [7.24, 2.44, 2.62], [9.91, 3.27, 3.57], [2.11, 6.82, 7.4], [5.03, 3.52, 1.1], [4.59, 0.03, 3.78], [0.55, 7.75, 3.18]]}}, "density": {"method": "The volume that VASP's r²SCAN+rVV10 gave after the learned potential's quench.", "known_error": "It was 4% from the measured density (root mean square) in 45 oxide glasses and dense films.", "g_per_cm3": 6.3}, "thermal_conductivity": {"method": "Calculated by the harmonic theory of Allen and Feldman, in r²SCAN+rVV10 without spin, by our plane-wave PAW DFT code. That relaxed the cell's atoms again at its volume, to 0.003 eV/Å, and found its force constants by perturbation theory, at 500 eV and Γ. They were interpolated to 4×4×4 wavevectors, with the long-ranged forces of the Born charges. A mode's diffusivity sums its couplings to the others by the heat flux, and we gave that sum's delta function a Gaussian's standard deviation of 0.99 meV, which is four spacings of the lower half of the modes. The modes have Bose–Einstein statistics, and the structure is frozen at every temperature. Anharmonicity, the long free paths of sound waves, any electrons' heat and a film's interfaces are left out.", "known_error": "It usually reads low, and it failed its check on films. For about 55 bulk oxide glasses at room temperature, it gave a median 0.8 of the measured value, and 0.65 to 1.1 for eight in ten. About a quarter of those were measured as diffusivities, which we multiplied by our own heat capacities. For 19 oxide and nitride films the median was 0.8 too, but that range was 0.5 to 1.6, and it predicted the changes between one laboratory's films no better than assuming none. In–Zn and In–Ga–Zn oxides read 0.45 to 0.75, and no oxide of Hf or Zr could be checked. Other temperatures are nearly unchecked, and the cold values can be much lower still, as Si₃N₄'s was at 100 K.", "cautions": ["Some of these results are doubtful; see the notes after them."], "at_300_k_w_per_m_k": 0.699, "along_x_y_and_z_at_300_k_w_per_m_k": [0.765, 0.678, 0.653], "by_temperature_w_per_m_k": {"100 K": 0.408, "150 K": 0.526, "200 K": 0.605, "250 K": 0.66, "300 K": 0.699, "400 K": 0.747, "500 K": 0.774, "600 K": 0.791}, "notes_on_the_results": {"cautions": ["In this cell, some interpolated modes away from Γ are imaginary, and are left out."]}}, "dielectric_response": {"method": "Perturbation theory in r²SCAN+rVV10 by our DFT code, on a shifted 2×2×2 mesh, with the ions' part from the harmonic modes at Γ. One soft mode can dominate that part in a cell.", "known_error": "These weren't themselves checked against measurements. In 356 oxide cells both constants were a median 2% above those of a method in VASP, whose static constant erred by about 25% against measured oxides. That one was 1.6 to 1.8 times too high for five of nine films with much La or Zr, and only 0.4 to 0.6 of the four highest measured constants, those of Nb₂O₅, SrTa₂O₆, LaLuO₃ and a bismuth borate.", "electronic_dielectric_constant": 4.13, "static_dielectric_constant": 16.9, "mean_born_charges_e": {"O": -2.04, "Sn": 4.13, "W": 5.48, "Zn": 2.26}}, "run_times": ["r²SCAN+rVV10 relaxation, perturbation theory with a field and Allen–Feldman sums in our DFT code (102 atoms): 650 s on 16 vCPUs (AMD EPYC)."]}